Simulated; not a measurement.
{"formula": "La3MgAlS7", "space_group": "P6_3", "property": "point defect", "of": {"defect": "Mg vacancy"}, "method": {"name": "DD-RSH-CAM supercell at one k-point, with the atoms held where r²SCAN left them after a search in PBEsol, and corrected for its size", "program": "VASP 6.6.1, with our DFT code for the band gap and the permittivities, and pydefect 0.10.1 for the correction"}, "notes": ["Charges from +2 to −2 were calculated, in a supercell of 48 atoms whose images lie 10.3 Å apart. There, at one mean-value k-point, away from Γ, VASP relaxed 24 defect structures with PBEsol, and then, with r²SCAN, the best at each charge that the defect held. A relaxation stops, often at its first step in the second functional, once it is predicted to gain under 4 meV more in the first or 8 meV in the second, and that gain is counted. One that runs out of steps may have up to 50 meV left. The size correction (after Kumagai and Oba) uses a static permittivity of 15.4 to 20.0 by axis.", "VASP then ran DD-RSH-CAM on four of the defect's structures and on the perfect cell, with the atoms held. Those are the states that were stable in r²SCAN or might become so, and the hybrid hasn't tested any other charge. The valence-band top is the perfect cell's highest level, moved by r²SCAN's step from its k-point to the true top, and the gap of 3.7 eV is DD-RSH-CAM's by our DFT code. DD-RSH-CAM's share of exact exchange falls from 100% at short range to 17% at long range, which is the inverse of the crystal's electronic permittivity, and is half way between at 0.4 Å.", "At a charge of 0 or above, the vacancy's holes can bond the anions around it in many ways. So further starting structures brought those anions together, or moved one towards the empty site. The most promising new structures, if any, were also relaxed in r²SCAN, and count where it finds them clearly lower. A still lower one isn't ruled out. Much of the conduction-band bottom lies on La, whose 4f levels r²SCAN misplaces, so the defect's levels are less sure than usual.", "Only the nearest neighbours are listed, so longer bonds may be left out.", "The remaining notes are on the crystal's structure and ground state.", "The gap in r²SCAN is typically 20 to 30% too narrow, by our tests."], "caution": "Some of these results are doubtful; see the notes after them.", "structure": {"cell": {"a": 10.251, "c": 6.116}, "sites": [["La", "6c", 0.1396, 0.376, 0], ["Mg", "2a", 0, 0, 0.2909], ["Al", "2b", "1/3", "2/3", 0.4201], ["S", "2b", "1/3", "2/3", 0.7834], ["S", "6c", 0.0886, 0.234, 0.5473], ["S", "6c", 0.1031, 0.5833, 0.2743]], "relaxed_in": "r²SCAN", "starting_structure": "a calculated one from the Materials Project"}, "values": {"host_band_gap_eV": 3.75, "stable_charges": null, "transition_levels": [{"charges": "+2/0", "above_valence_band_eV": null, "below_conduction_band_eV": null}, {"charges": "0/-2", "above_valence_band_eV": 1.02, "below_conduction_band_eV": 2.73}]}, "ground_state": {"method": "r²SCAN", "program": "our DFT code", "energy_above_hull_meV_per_atom": 0, "magnetic_order": "none"}, "notes_on_the_results": {"notes": ["As the Fermi level rises through the gap, the defect's charge seems to go from +2 to 0, then −2. (+2/0) isn't settled: at a charge of +1, its electron might trap itself in so polar a crystal, and no distortion that would trap it was calculated. Whatever that state's energy, the charges +2 and 0 cross 0.83 eV above the valence-band top and 2.92 eV below the conduction-band bottom. The charge of 0 may not be stable at all, since the state at a charge of +1 may lie lower. (0/−2) lies 1.02 eV above the valence-band top and 2.73 eV below the conduction-band bottom. It takes more than one electron at once (negative U), and there the charge −1 lies 0.34 eV higher.", "Counting from the valence-band top, the study from r²SCAN's energies, in HSE06's gap of 3.4 eV, has (+2/0) unsettled at 0.53 eV; (0/−2) at 0.66 eV. That puts (0/−2) 2.71 eV below HSE06's conduction-band bottom.", "At a charge of −2, its 6 nearest S (at first 2.57 to 2.62 Å away) move about 0.15 Å outwards, and its 2 nearest Mg (at first 3.06 Å away) move about 0.15 Å inwards. At a charge of 0, one S atom nearby moves 1.0 Å towards the site, and then has 1 S at 2.10 Å, while one other S atom moves 0.7 Å towards the site. At a charge of +2, one S atom nearby moves 2.2 Å, into the empty site, and then has 2 S at 2.16 Å.", "At a charge of +2, DD-RSH-CAM leaves a force of 0.9 eV/Å, net of any in the perfect cell, on an atom, so that state might gain up to some tenths of an eV by relaxing.", "The study in r²SCAN has these doubts, which the hybrid hasn't tested. With the Fermi level at the valence-band top, Al on Mg's site and a distant vacancy of Al together cost 2.0 eV less, so there this vacancy may turn into such a pair."], "on_the_method": {"known_error": "This sort of defect wasn't checked systematically, but donors' levels deeper than 0.1 eV were 0.4 eV from measured ones on average, and anion vacancies' 0.2 eV."}}, "run_times": {"this_property": ["Our DFT code, r²SCAN DFPT permittivity and Born charges with their ground state (24 atoms, 36 k-points, further k-points of its own for the field's response): 21 s on 16 vCPUs (AMD EPYC).", "Our DFT code, RPA@r²SCAN dielectric matrix at one q-point with its ground state (24 atoms, 2 k-points, 2,322 empty bands, 100 eV screening cutoff): 2.9 min on 16 vCPUs (Intel Xeon).", "Our DFT code, DD-RSH-CAM single point (24 atoms, 36 k-points): 3.2 min on 32 vCPUs (Intel Xeon).", "Our DFT code, DD-RSH-CAM's screened stand-in single point with band energies (24 atoms, 36 k-points, bands at 1 k-point): 2.7 min on 32 vCPUs (Intel Xeon).", "Our DFT code, r²SCAN single point (24 atoms, 36 k-points): 25 s on 4 vCPUs (Intel Xeon).", "Our DFT code, HSE06 single point with band energies (24 atoms, 36 k-points, bands at 1 k-point): 2.5 min on 32 vCPUs (Intel Xeon).", "Our DFT code, r²SCAN single point with band energies (24 atoms, 45 k-points, bands at 4 k-points): 27 s on 4 vCPUs (Intel Xeon).", "Our DFT code, r²SCAN DFPT Γ-point phonons, permittivity and Born charges with their ground state (24 atoms, 36 k-points, further k-points of its own for the field's response): 2.2 min on 16 vCPUs (AMD EPYC).", "pydefect, finite-size charge corrections, 28 runs: 1 to 5 s each on 4 vCPUs, summing to 61 s.", "Its runs, timed or not, include those on the perfect crystal, and the semilocal search for the defect's structures."]}}